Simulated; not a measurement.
{"formula": "Ti8MnSi2", "space_group": "Immm", "property": "magnetic ground state among collinear orders", "method": {"name": "r²SCAN", "program": "dft", "known_error": "On metals of V to Ni other than oxides and halides in our tests, it told rightly whether a magnet has a net moment or is an antiferromagnet in 82 of 96, made strong magnets' net moments 14% too large on average, and gave moments to 13 of 22 that have no magnetic order. Its competing phases and elements may have used any of our builds. Put on one zero, their energies agreed within 0.13 meV per atom in nine of ten, but about one magnetic run in fifty ended in another state."}, "notes": ["The moments are spins alone, and a site's is that within a sphere whose radius is about 0.4 of its atom's shortest bond.", "A label such as Ti1 counts that element's sites, in the structure's order.", "Plain r²SCAN's moments in the antiferromagnetic metals that we tested were about right where the measured ones are large, but 1 to 2 μB too high where those are about 2 μB or less. Plain r²SCAN also gives moments, small or large, to many metals that have no magnetic order."], "caution": "Some of these results are doubtful; see the notes after them.", "values": {"magnetic_order": "antiferromagnetic", "kind_of_order_is_decided_in_this_method": true, "net_moment_μB_per_formula_unit": 0.0, "site_moments_μB": {"Ti1": [0.39, -0.39], "Ti2": [0.71, -0.71], "Ti3": [0.18, -0.18], "Mn": [0.74, -0.74]}, "list_of_orders": [{"order": "the ground state's order (spins opposed in all of the Mn–Ti1 pairs at 2.71 Å, none of the Ti1–Ti1 pairs at 2.84 Å and all of the Mn–Ti2 pairs at 3.21 Å)", "energy_meV_per_magnetic_atom": -9.7}, {"order": "spins opposed in all of the Mn–Ti1 pairs at 2.71 Å, all of the Ti1–Ti1 pairs at 2.84 Å and all of the Mn–Ti2 pairs at 3.21 Å (0.4 μB on Ti and 0.9 μB on Mn)", "energy_meV_per_magnetic_atom": -6.4}, {"order": "spins opposed in all of the Mn–Ti1 pairs at 2.71 Å and none of the Ti1–Ti1 pairs at 2.84 Å (0.3 μB on only half of the Ti and 0.4 μB on Mn)", "energy_meV_per_magnetic_atom": 0}]}, "structure": {"cell": {"a": 4.47, "b": 5.93, "c": 12.89}, "sites": [["Ti", "4g", 0, 0.2609, 0], ["Ti", "4i", 0, 0, 0.1789], ["Ti", "8l", 0, 0.2355, 0.364], ["Mn", "2b", 0, 0.5, 0.5], ["Si", "4j", 0.5, 0, 0.3143]], "relaxed_in": "r²SCAN", "starting_structure": "a calculated one from the Alexandria database"}, "ground_state": {"method": "r²SCAN", "program": "dft", "energy_above_hull_meV_per_atom": 79}, "notes_on_the_results": {"notes": ["By their coarse meshes of k-points, the list's energies can be several meV off.", "Spins are opposed in all of the Mn–Ti1 pairs at 2.72 Å and in none of the Ti1–Ti2 pairs at 2.78 Å. The spins form alternating (100) layers, 2.2 Å apart.", "This is the lowest state found from 17 collinear starts. The list's distances and energies, per magnetic atom, are from rougher runs with fewer k-points, on the structure relaxed from parallel spins. With the two compared states relaxed and with the full k-points, this state lies 10.3 meV per magnetic atom below the state that parallel spins led to. Some spins of a parallel start turned over by themselves, so there is no relaxed parallel state to compare with. The list leaves out the state without moments, which lies at +1.4. The atoms that count as magnetic here are half of the Ti and all of the Mn."]}}